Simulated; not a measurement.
{"formula": "AgCd2InS4", "space_group": "I-42m", "property": "point defect", "of": {"defect": "N on S's site"}, "method": {"name": "r²SCAN+rVV10 supercell at one k-point, searched from several starting structures in PBEsol, corrected for its size, and set against HSE06's band edges", "program": "VASP 6.6.1, with our DFT code for the band edges and the permittivity, and pydefect 0.10.1 for the correction", "known_error": "Twenty-four acceptors' levels were 0.26 eV from measured ones on average, and mostly too deep; formation energies were 0.5 eV off for Schottky and Frenkel pairs, nearly all in halides, and a like calculation of neutral oxygen vacancies was 0.8 eV off."}, "notes": ["Charges from +3 to −1 were calculated, in a supercell of 48 atoms whose images lie 10.9 Å apart. There, at one mean-value k-point, away from Γ, VASP relaxed 16 defect structures with PBEsol, and then, with r²SCAN+rVV10, the best at each charge that the defect held. A relaxation stops, often at its first step in the second functional, once it is predicted to gain under 4 meV more in the first or 8 meV in the second, and that gain is counted. One that runs out of steps may have up to 50 meV left. The size correction (after Kumagai and Oba) uses a static permittivity of 9.1 to 9.3 by axis.", "N₂ is taken as no richer than at 1000 K and 1 bar, and all else is at 0 K.", "Only the nearest neighbours are listed, so longer bonds may be left out.", "The remaining notes are on the crystal's structure and ground state.", "r²SCAN+rVV10 puts Cu's and Ag's filled d levels too high, so such a compound's gap is typically 0.6 to 1.1 eV too narrow, and can close."], "values": {"host_band_gap_eV": 1.76, "stable_charges": [0, -1], "transition_levels": [{"charges": "0/-1", "above_valence_band_eV": 0.69, "below_conduction_band_eV": 1.07}], "formation_energy_with_fermi_level_at_valence_band_top_eV": {"+3": 5.09, "+2": 4.67, "+1": 4.95, "0": 4.16, "-1": 4.84}, "formation_energy_with_fermi_level_in_mid_gap_eV": 3.96, "growth_for_these_energies": {"favours_the_defect": "most", "chemical_potentials_from_elements_at_0_K_eV": {"N": -1.03, "S": -0.32}, "in_equilibrium_with": ["elemental Ag", "N₂ gas at 1000 K and 1 bar", "solid CdS from the Materials Project", "solid CdIn₂S₄ from the Materials Project"]}, "unpaired_electrons": {"0": 1, "-1": 0}, "capture_of_a_carrier": {"charge_before": 0, "captures": "electron", "zero_phonon_line_eV": 1.07, "relaxation_energy_eV": 0.22, "mean_phonon_energy_meV": 31, "huang_rhys_factor": 7.0, "classical_barrier_to_nonradiative_capture_eV": 0.84, "emission_peak_if_radiative_eV": 0.86, "emission_width_at_300_K_eV": 0.26}}, "structure": {"cell": {"a": 5.864, "c": 11.463}, "sites": [["Ag", "2a", 0, 0, 0], ["Cd", "4d", 0, 0.5, 0.25], ["In", "2b", 0, 0, 0.5], ["S", "8i", 0.2444, 0.2444, 0.377]], "relaxed_in": "r²SCAN+rVV10", "starting_structure": "a calculated one from the Alexandria database"}, "ground_state": {"method": "r²SCAN+rVV10", "program": "our DFT code", "energy_above_hull_meV_per_atom": 5, "magnetic_order": "none"}, "notes_on_the_results": {"notes": ["Aligned by the mean electrostatic potential, HSE06's valence-band top lies 0.43 eV below r²SCAN+rVV10's, and its conduction-band bottom 0.25 eV above r²SCAN+rVV10's, whose gap is 1.08 eV with the supercell's settings. Unless it is said below, a deep level stays put while those edges move, so its depth changes by that edge's shift.", "No positive state was found to be stable in the gap (though the crossing (+2/0) lies only 0.26 eV inside the valence band).", "At a charge of −1, it has 1 In at 2.08 Å, 2 Cd at 2.17 Å and 1 Ag at 2.23 Å, where S had 1 In at 2.47 Å, 2 Cd at 2.53 Å and 1 Ag at 2.55 Å. At a charge of 0, with one unpaired electron and 68% of the atoms' spin on one N and one Ag, it has 1 In at 2.12 Å, 1 Ag at 2.20 Å and 2 Cd at 2.22 Å, where S had 1 In at 2.47 Å, 2 Cd at 2.53 Å and 1 Ag at 2.55 Å.", "At a charge of +1 it or the atoms near it can rearrange, but the best such structure that was found misses being stable by 0.80 eV where it comes nearest: it has 1 S at 1.82 Å, 1 In at 2.11 Å, 1 Cd at 2.22 Å and 1 Ag at 2.28 Å, where S had 1 In at 2.47 Å, 2 Cd at 2.53 Å and 1 Ag at 2.55 Å (of which 1 Cd is now 4.30 Å away), and lies 1.2 Å off the site, and one S atom has moved 1.0 Å towards the defect's site.", "These energies put the crystal 5 meV per atom above its competing phases of other formulas, which is within the functional's error, so it is taken as level with them, which narrows the chemical potentials' range or fixes them.", "At a charge of 0 the defect can capture an electron from the conduction-band bottom, which frees 1.07 eV. The atoms then move, by 3.1 amu^½ Å in mass-weighted distance, and give 0.22 eV to phonons, so the emission peaks at 0.86 eV. Of that relaxation, 0.10 eV is the correction for the cell's size, mostly for the ions' polarisation beyond it. The motion and its forces are only those within the cell. By the forces that set off that motion, the phonons' mean energy is 31 meV, and so the Huang–Rhys factor is 7.0. That makes the band 0.19 eV wide at half its height in the cold, and 0.26 eV at 300 K. The two states' parabolas cross 0.84 eV up, which is the classical barrier to capture without light. Any error in HSE06's gap passes into these energies. Stiff modes rule the phonons' mean energy, so the Huang–Rhys factor is a lower bound. In our tests in GaN, this method's emission peaks were 0.15 to 0.9 eV too low."]}, "run_times": {"this_property": ["Our DFT code, r²SCAN single point, 2 runs (8 atoms): 9 s (75 k-points) and 10 s (200 k-points) on 4 vCPUs (AMD EPYC).", "Our DFT code, r²SCAN single point with band energies, 3 runs (8 atoms): from 7 s (75 k-points, bands at 3 k-points) to 15 s (75 k-points, bands at 49 k-points) on 4 vCPUs (AMD EPYC), summing to 32 s.", "Our DFT code, HSE06 single point (8 atoms, 75 k-points): 25 s on 16 vCPUs (AMD EPYC).", "Our DFT code, r²SCAN DFPT Γ-point phonons, permittivity and Born charges with their ground state (8 atoms, 147 k-points, 8×8×8 k-mesh for the density and further k-points of its own for the field's response): 71 s on 16 vCPUs (AMD EPYC).", "pydefect, finite-size charge corrections, 24 runs: 2 to 3 s each on 4 vCPUs, summing to 56 s.", "Its runs, timed or not, include those on the perfect crystal, and any on an element, but not those behind its hull of competing phases."]}}